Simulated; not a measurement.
{"formula": "La4YS4", "space_group": "I4/m", "property": "plasma frequency and Fermi velocity", "method": {"name": "r²SCAN+rVV10", "program": "The DFT code and BoltzTraP2 26.3.1", "known_error": "In our tests on 28 metals, its plasma frequencies missed the measured ones by 13% in the median and were mostly too high, most of all in the magnets Fe and FeSn, at 1.7 and 2.6 times the measured."}, "notes": ["BoltzTraP2 interpolated the bands from 914 irreducible k-points. The sums over the Fermi surface are at 300 K, without spin–orbit coupling. The plasma frequency is Drude's, unscreened. All electrons are taken to have one mean free path λ, which isn't calculated. Correlations that make electrons heavier are left out."], "values": {"plasma_frequency_eV": 3.63, "rms_fermi_velocity_1e5_m_per_s": 4.44, "resistivity_times_mean_free_path_1e-16_ohm_m2": 17.3, "lowest_plasma_frequency_eV": 3.29, "highest_plasma_frequency_eV": 4.24, "resistivity_times_mean_free_path_along_best_axis_1e-16_ohm_m2": 12.2, "resistivity_times_mean_free_path_along_worst_axis_1e-16_ohm_m2": 21.9}, "structure": {"cell": {"a": 9.048, "c": 5.859}, "sites": [["La", "8h", 0.2014, 0.4025, 0], ["Y", "2a", 0, 0, 0], ["S", "8h", 0.0958, 0.7087, 0]], "relaxed_in": "r²SCAN+rVV10", "starting_structure": "a calculated one from the Alexandria database"}, "ground_state": {"method": "r²SCAN+rVV10", "program": "dft", "energy_above_hull_meV_per_atom": 81, "magnetic_order": "none"}, "notes_on_the_results": {"notes": ["The plasma frequency is 3.29 eV in the ab plane and 4.24 along c, with a root mean square of 3.63. On their own k-mesh, these sums have 0.68 states per eV and atom at the Fermi level.", "The resistivity times λ is 21.9 × 10⁻¹⁶ Ω m² in the ab plane and 12.2 along c, with a harmonic mean of 17.3."]}, "run_times": {"this_property": ["r²SCAN+rVV10 single point with band energies, 7 runs (9 atoms, 180 k-points): from 7 s (bands at 50 k-points) to 31 s (bands at 914 k-points) on 16 vCPUs (AMD EPYC), summing to 2.1 min.", "BoltzTraP2, band interpolation and Boltzmann transport, 4 runs (9 atoms, 6 bands): from 4 s (50 irreducible k-points) to 7 s (914 irreducible k-points) on 4 vCPUs (Intel Xeon), summing to 19 s.", "Together these used 34 vCPU-minutes."]}}